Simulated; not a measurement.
{"formula": "Cu2HgSnSe4", "space_group": "Pmn2_1", "property": "lattice thermal conductivity", "of": {"temperature_K": 600}, "method": {"name": "the phonons' Boltzmann equation with three-phonon, four-phonon and isotope scattering but none by electrons, and wave-like tunnelling between branches, on forces from r²SCAN+rVV10", "program": "The DFT code, phono3py 4.13 and FourPhonon 1.3, with our own scripts for the force constants", "known_error": "In our tests near 300 K, some in PBEsol, crystals that were too anharmonic for this method or had imaginary modes came out at 0.3 to 4 times the measured value."}, "notes": ["The crystal is taken as perfectly ordered, and any mixing of its elements on one kind of site, as in a solid solution, would usually lower the conductivity, and greatly if their masses differ widely.", "An element's sites are numbered in the order in which the structure lists them.", "The supercells' electrons are smeared by 0.2 eV, which weakens any anomaly that comes from the Fermi surface.", "Wavevectors q are in the reciprocal axes of the conventional cell.", "The values leave out spin–orbit coupling.", "The remaining notes are on the crystal's structure and ground state.", "r²SCAN+rVV10 puts Cu's and Ag's filled d levels too high, so such a compound's gap is typically 0.6 to 1.1 eV too narrow, and can close."], "caution": "Some of these results are doubtful; see the notes after them.", "values": {"conductivity_W_per_m_K": null}, "structure": {"cell": {"a": 8.212, "b": 7.027, "c": 6.734}, "sites": [["Cu", "4b", 0.2496, 0.1656, 0], ["Hg", "2a", 0, 0.3434, 0.4963], ["Sn", "2a", 0, 0.6696, 0.0016], ["Se", "2a", 0, 0.3152, 0.1011], ["Se", "2a", 0, 0.7033, 0.6192], ["Se", "4b", 0.2453, 0.8516, 0.1437]], "relaxed_in": "r²SCAN+rVV10", "starting_structure": "a calculated one from the Open Quantum Materials Database"}, "ground_state": {"method": "r²SCAN+rVV10", "program": "dft", "energy_above_hull_meV_per_atom": 12, "magnetic_order": "none"}, "notes_on_the_results": {"notes": ["The conductivity isn't settled, since in displacements as large as thermal motion's at 600 K the cubic forces are 34.3% of the harmonic ones, and we trust force constants of the lattice at rest only up to 30%. The fitted force constants give no imaginary phonon.", "Its phonons' widths are on average 11.5% of their frequencies, where we trust this perturbation theory only up to 8%. The solution itself came to 0.81 W/(m K), as a mean over directions. That and the figures below may be far off, and count as no values. In our tests, crystals that were too anharmonic mostly came out at 0.4 to 0.9 times their measured conductivities, but CuI at 4 times. The force constants were fitted to the forces in 86 randomly displaced supercells, without the long-range forces of Born charges, which need a gap.", "By direction, the solution came to 0.89 W/(m K) along a, 0.71 along b and 0.84 along c.", "In r²SCAN+rVV10 the crystal has no gap, or one of under 0.1 eV. Heat that electrons carry, which is most of a good metal's, is left out, and so is their scattering of phonons. In our test, InAs, InSb and black phosphorus, whose calculated gaps are under 0.1 eV, came within 13% of their measured conductivities. Cu, TiC and θ-TaN came within 15% of the lattice's part in published calculations that have that scattering, but W was 4 times as high. Al was about 2 to 3.5 times as high as published even without it. TiN, HfN, TaC and NbC, which were checked for their high values, were 4 to 9 times as high as published lattice parts.", "The heat capacity is 1.69 MJ/(m³ K). In displacements as large as classical thermal motion's, the cubic forces are 34% of the harmonic ones. The strongest bonds set that figure, which says little of a loosely held atom. Over all the modes, most of which carry little heat, the phonons' widths are on average 11.5% of their frequencies. Four-phonon collisions make 35% of the scattering of those that carry the heat.", "Half of the heat is carried by phonons below 22 cm⁻¹, and nine tenths below 85, in a spectrum that reaches 236 and whose widest gap runs from 201 to 219. Half is carried by free paths of over 32 nm, in modes that hold 0.33% of the heat capacity. Half is carried by phonons that are faster than 1.6 km/s, and half by those that live longer than 17 ps. These medians follow whichever modes still carry the heat, so more scattering can raise them.", "By frequency, in steps of 10 cm⁻¹ from zero, the shares of the heat are 13, 31, 23, 4, 4, 5, 3, 5, 5 and 4%, with 4% above 100. By branch, counted from the lowest at each wavevector, the first 6 carry 29, 28, 10, 2, 0 and 0%, and the other 42 together 30%.", "These are the 8 modes with the largest shares of the heat on this mesh of 441 wavevectors, each with its number of equivalent wavevectors, its frequency, speed and lifetime, and their joint share: branch 3 at q = (0, 1/7, 0), ×2, 24 cm⁻¹, 3.3 km/s, 27 ps, 4.6%; branch 1 at q = (1/7, 0, 0), ×2, 9 cm⁻¹, 1.6 km/s, 110 ps, 3.7%; branch 2 at q = (1/7, 1/7, 1/9), ×8, 20 cm⁻¹, 1.7 km/s, 29 ps, 3.6%; branch 1 at q = (0, 0, 1/9), ×2, 9 cm⁻¹, 1.5 km/s, 130 ps, 3.5%; branch 1 at q = (0, 1/7, 0), ×2, 10 cm⁻¹, 1.5 km/s, 96 ps, 3.4%; branch 2 at q = (0, 0, 1/9), ×2, 9 cm⁻¹, 1.6 km/s, 110 ps, 3.3%; branch 1 at q = (1/7, 0, 1/9), ×4, 13 cm⁻¹, 1.6 km/s, 55 ps, 3.1%; branch 1 at q = (1/7, 1/7, 1/9), ×8, 17 cm⁻¹, 1.5 km/s, 32 ps, 2.9%. The modes nearest Γ also stand for the longer waves that the mesh misses, so their shares, and those of the lowest frequencies, depend on the mesh. The four-phonon rates are sampled at random, so the lifetime and share of a mode that is scattered mostly that way can be far off.", "It would be 52% higher without four-phonon scattering, the same with one isotope of each element, and the same by relaxation times, which treat every collision as resisting the flow. Tunnelling between modes gives 19% of it, or 0.15 W/(m K), which is left out of the shares of the heat above. Our own correction for the longest sound waves, which phono3py's mesh samples poorly, gives 15% of the conductivity. In grains of 100 nm, whose walls scatter every phonon, it is 0.61 W/(m K), or 75% as much. That includes 0.15 W/(m K) of tunnelling, which was calculated again with the walls' scattering added to the modes' widths. Of the heat in those grains, tunnelling aside, half is carried below 28 cm⁻¹ and nine tenths below 91, and the lowest three branches carry 55%. With tunnelling, the conductivity within such a grain is 0.69 W/(m K) along a, 0.51 along b and 0.63 along c. Tunnelling isn't calculated again for the mean values without four-phonon scattering and with one isotope of each element, but is held at 0.15 W/(m K).", "By the fitted force constants, the lowest optical mode at Γ is 25 cm⁻¹, moving the atoms mostly along a, with 68% of its kinetic energy on Hg, 20% on Se (20% on Se3) and 12% on Sn; and the lowest mode of the waves that double the cell, at q = (0, 1/2, 0), is 23 cm⁻¹, moving the atoms mostly along a, with 52% of its kinetic energy on Hg, 29% on Se (16% on Se3) and 13% on Cu. Under 40 cm⁻¹ the fit can be off by tens of cm⁻¹, and can hide a weak instability. A mode can be low because its atoms are heavy, so these shares needn't show which atom is held most loosely.", "At 600 K its phonons are strongly damped. Heat then also shifts their frequencies, which is left out, and can change the value by a third or more.", "A separate calculation of its harmonic spectrum, by frozen waves, found no imaginary mode at its own wavevectors.", "The remaining notes are on the crystal's structure and ground state.", "Another structure of this formula, a measured one (COD 1531986) in space group I-42m, lies 6 meV per atom below the crystal."]}, "run_times": {"this_property": ["Drawing of randomly displaced supercells: 2 s on 4 vCPUs (AMD EPYC).", "r²SCAN+rVV10 single point, 90 runs: from 39 s (48 atoms, 18 k-points) to 4.7 min (80 atoms, 36 k-points) on 16 vCPUs (Intel Xeon), summing to 2.8 h.", "phono3py and FourPhonon, phonon Boltzmann transport with three-phonon scattering and randomly sampled four-phonon processes, after a fit of force constants to given forces (16 atoms, 441 three-phonon q-points): 3.4 min on 16 vCPUs (Intel Xeon).", "Together these used 45 vCPU-hours."]}}